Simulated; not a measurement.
{"series": "A free film of polar orthorhombic (Pca2₁) HfO2 with (111) faces, 5 layers of cations thick, at its crystal's own lattice, with n × (HCl taken up) on each face of the cell", "what_changes": "the number n", "about": "These values are gathered from the members' own records, and the series may have further members that aren't given here. A pair of members is compared in the methods that have both. The methods disagree on it if two put it in opposite orders, each by more than any stated margin, and it's otherwise too close to tell if one is within that margin. Signs are counted likewise. A percentage is null where the mean size is within the margin. Agreement between methods doesn't show that they're right.", "quantities": [{"quantity": "the film's energy over the compound's usual crystal, against free HCl at 0 K, in meV per cation", "methods_and_checks": ["Single points, in VASP unless another code is named, on r²SCAN+rVV10 structures that the learned potential PET-MAD searched, at 0 K with static nuclei. One-shot HSE06 is HSE06's energy and levels on r²SCAN+rVV10's orbitals, without self-consistency. It hasn't been checked against measurements. A search with twice the effort, from another seed, found a lower form, by over 0.02 J/m², in 3 of 34 films with an ending or moved ions that keep their phase. The largest gain was 0.09 J/m², or 8% of their mean surface energy. The records give the forms so found, but a film with no such start may have missed as much."], "members": [{"member": "n = 1", "note": "Its faces have over 11 μC/cm² of uncancelled charge.", "r²SCAN+rVV10": 335.9, "r²SCAN": 297.2, "PBEsol": 280.7, "LDA": 303.3, "one-shot HSE06": 278.9}, {"member": "n = 3", "note": "Its faces have over 11 μC/cm² of uncancelled charge.", "r²SCAN+rVV10": 64.5, "r²SCAN": 71.5, "PBEsol": 56.5, "LDA": -5.3, "one-shot HSE06": 88.3}], "agreement": {"margin": 3.0, "all methods": {"on_each_member's_sign": {"agree": 1, "disagree": 1}, "on_each_pair's_order": {"agree": 1, "disagree": 0}}, "r²SCAN against r²SCAN+rVV10": {"on_each_member's_sign": {"agree": 2, "disagree": 0}, "on_each_pair's_order": {"agree": 1, "disagree": 0}, "mean_difference": -15.8, "mean_absolute_difference_as_percent_of_the_mean_size": 11.4, "mean_absolute_difference_in_changes_between_members_as_percent_of_their_mean_size": 16.8}, "PBEsol against r²SCAN+rVV10": {"on_each_member's_sign": {"agree": 2, "disagree": 0}, "on_each_pair's_order": {"agree": 1, "disagree": 0}, "mean_difference": -31.6, "mean_absolute_difference_as_percent_of_the_mean_size": 15.8, "mean_absolute_difference_in_changes_between_members_as_percent_of_their_mean_size": 17.4}, "LDA against r²SCAN+rVV10": {"on_each_member's_sign": {"agree": 1, "disagree": 1}, "on_each_pair's_order": {"agree": 1, "disagree": 0}, "mean_difference": -51.2, "mean_absolute_difference_as_percent_of_the_mean_size": 25.6, "mean_absolute_difference_in_changes_between_members_as_percent_of_their_mean_size": 13.7}, "one-shot HSE06 against r²SCAN+rVV10": {"on_each_member's_sign": {"agree": 2, "disagree": 0}, "on_each_pair's_order": {"agree": 1, "disagree": 0}, "mean_difference": -16.6, "mean_absolute_difference_as_percent_of_the_mean_size": 20.2, "mean_absolute_difference_in_changes_between_members_as_percent_of_their_mean_size": 29.8}}}, {"quantity": "the film's gap, in eV", "methods_and_checks": ["Single points, in VASP unless another code is named, on r²SCAN+rVV10 structures that the learned potential PET-MAD searched, at 0 K with static nuclei. One-shot HSE06 is HSE06's energy and levels on r²SCAN+rVV10's orbitals, without self-consistency. The crystals' ionisation energies in HSE06, one-shot or self-consistent, against 9 from photoemission on oxides and GaN: 7% off on average (our mark is 10%), and 3 are too large in size; the changes between them are 71% off (mark 50%), and 24 of 27 go the right way. This missed our marks. A search with twice the effort, from another seed, found a lower form, by over 0.02 J/m², in 3 of 34 films with an ending or moved ions that keep their phase. The largest gain was 0.09 J/m², or 8% of their mean surface energy. The records give the forms so found, but a film with no such start may have missed as much. With hydrogen on the faces, the levels depend on which of several nearly tied arrangements is lowest. In 33 of our first 94 watered films with several forms, those within 0.1 eV of each other differed by over 0.5 eV in the vacuum's step, and by up to 1.9 eV, or 30% of an ionisation energy. One-shot gaps are wider than self-consistent ones by 10% in TiO2, 32% in CeO2, and within 5% of them in our other compounds that had both."], "members": [{"member": "n = 1", "note": "Its faces have over 11 μC/cm² of uncancelled charge.", "r²SCAN+rVV10": 2.61, "one-shot HSE06": 3.79}, {"member": "n = 3", "note": "Its faces have over 11 μC/cm² of uncancelled charge.", "r²SCAN+rVV10": 2.49, "one-shot HSE06": 3.65}], "agreement": {"margin": 0.05, "one-shot HSE06 against r²SCAN+rVV10": {"on_each_member's_sign": {"agree": 2, "disagree": 0}, "on_each_pair's_order": {"agree": 1, "disagree": 0}, "mean_difference": 1.17, "mean_absolute_difference_as_percent_of_the_mean_size": 45.9, "mean_absolute_difference_in_changes_between_members_as_percent_of_their_mean_size": 16.7}}}, {"quantity": "the energy of the change from the bare film, against free HCl at 0 K, in eV for each (HCl taken up)", "methods_and_checks": ["Single points, in VASP unless another code is named, on r²SCAN+rVV10 structures that the learned potential PET-MAD searched, at 0 K with static nuclei. One-shot HSE06 is HSE06's energy and levels on r²SCAN+rVV10's orbitals, without self-consistency. It hasn't been checked against measurements. A search with twice the effort, from another seed, found a lower form, by over 0.02 J/m², in 3 of 34 films with an ending or moved ions that keep their phase. The largest gain was 0.09 J/m², or 8% of their mean surface energy. The records give the forms so found, but a film with no such start may have missed as much."], "members": [{"member": "n = 1", "note": "Its faces have over 11 μC/cm² of uncancelled charge.", "r²SCAN+rVV10": -2.032, "r²SCAN": -1.855, "PBEsol": -1.779, "LDA": -2.131, "one-shot HSE06": -1.733}, {"member": "n = 3", "note": "Its faces have over 11 μC/cm² of uncancelled charge.", "r²SCAN+rVV10": -1.582, "r²SCAN": -1.371, "PBEsol": -1.34, "LDA": -1.739, "one-shot HSE06": -1.213}], "agreement": {"margin": 0.03, "all methods": {"on_each_member's_sign": {"agree": 2, "disagree": 0}, "on_each_pair's_order": {"agree": 1, "disagree": 0}}, "r²SCAN against r²SCAN+rVV10": {"on_each_member's_sign": {"agree": 2, "disagree": 0}, "on_each_pair's_order": {"agree": 1, "disagree": 0}, "mean_difference": 0.194, "mean_absolute_difference_as_percent_of_the_mean_size": 10.7, "mean_absolute_difference_in_changes_between_members_as_percent_of_their_mean_size": 7.6}, "PBEsol against r²SCAN+rVV10": {"on_each_member's_sign": {"agree": 2, "disagree": 0}, "on_each_pair's_order": {"agree": 1, "disagree": 0}, "mean_difference": 0.248, "mean_absolute_difference_as_percent_of_the_mean_size": 13.7, "mean_absolute_difference_in_changes_between_members_as_percent_of_their_mean_size": 2.4}, "LDA against r²SCAN+rVV10": {"on_each_member's_sign": {"agree": 2, "disagree": 0}, "on_each_pair's_order": {"agree": 1, "disagree": 0}, "mean_difference": -0.128, "mean_absolute_difference_as_percent_of_the_mean_size": 7.1, "mean_absolute_difference_in_changes_between_members_as_percent_of_their_mean_size": 12.9}, "one-shot HSE06 against r²SCAN+rVV10": {"on_each_member's_sign": {"agree": 2, "disagree": 0}, "on_each_pair's_order": {"agree": 1, "disagree": 0}, "mean_difference": 0.334, "mean_absolute_difference_as_percent_of_the_mean_size": 18.5, "mean_absolute_difference_in_changes_between_members_as_percent_of_their_mean_size": 15.6}}}, {"quantity": "the vacuum's level beside the polarisation's negative face, over that beside its positive one, in eV", "methods_and_checks": ["Single points, in VASP unless another code is named, on r²SCAN+rVV10 structures that the learned potential PET-MAD searched, at 0 K with static nuclei. One-shot HSE06 is HSE06's energy and levels on r²SCAN+rVV10's orbitals, without self-consistency. It hasn't been checked against measurements. A search with twice the effort, from another seed, found a lower form, by over 0.02 J/m², in 3 of 34 films with an ending or moved ions that keep their phase. The largest gain was 0.09 J/m², or 8% of their mean surface energy. The records give the forms so found, but a film with no such start may have missed as much. With hydrogen on the faces, the levels depend on which of several nearly tied arrangements is lowest. In 33 of our first 94 watered films with several forms, those within 0.1 eV of each other differed by over 0.5 eV in the vacuum's step, and by up to 1.9 eV, or 30% of an ionisation energy."], "members": [{"member": "n = 1", "note": "Its faces have over 11 μC/cm² of uncancelled charge.", "r²SCAN+rVV10": 2.35, "r²SCAN": 2.36, "PBEsol": 2.13, "LDA": 2.11}, {"member": "n = 3", "note": "Its faces have over 11 μC/cm² of uncancelled charge.", "r²SCAN+rVV10": 1.78, "r²SCAN": 1.78, "PBEsol": 1.6, "LDA": 1.6}], "agreement": {"margin": 0.05, "all methods": {"on_each_member's_sign": {"agree": 2, "disagree": 0}, "on_each_pair's_order": {"agree": 1, "disagree": 0}}, "r²SCAN against r²SCAN+rVV10": {"on_each_member's_sign": {"agree": 2, "disagree": 0}, "on_each_pair's_order": {"agree": 1, "disagree": 0}, "mean_difference": 0.005, "mean_absolute_difference_as_percent_of_the_mean_size": 0.2, "mean_absolute_difference_in_changes_between_members_as_percent_of_their_mean_size": 1.8}, "PBEsol against r²SCAN+rVV10": {"on_each_member's_sign": {"agree": 2, "disagree": 0}, "on_each_pair's_order": {"agree": 1, "disagree": 0}, "mean_difference": -0.2, "mean_absolute_difference_as_percent_of_the_mean_size": 9.7, "mean_absolute_difference_in_changes_between_members_as_percent_of_their_mean_size": 7.0}, "LDA against r²SCAN+rVV10": {"on_each_member's_sign": {"agree": 2, "disagree": 0}, "on_each_pair's_order": {"agree": 1, "disagree": 0}, "mean_difference": -0.21, "mean_absolute_difference_as_percent_of_the_mean_size": 10.2, "mean_absolute_difference_in_changes_between_members_as_percent_of_their_mean_size": 10.5}}}, {"quantity": "the polar shift in the film's middle, as a percentage of the crystal's", "methods_and_checks": ["Single points, in VASP unless another code is named, on r²SCAN+rVV10 structures that the learned potential PET-MAD searched, at 0 K with static nuclei. One-shot HSE06 is HSE06's energy and levels on r²SCAN+rVV10's orbitals, without self-consistency. It hasn't been checked against measurements. A search with twice the effort, from another seed, found a lower form, by over 0.02 J/m², in 3 of 34 films with an ending or moved ions that keep their phase. The largest gain was 0.09 J/m², or 8% of their mean surface energy. The records give the forms so found, but a film with no such start may have missed as much. With hydrogen on the faces, the levels depend on which of several nearly tied arrangements is lowest. In 33 of our first 94 watered films with several forms, those within 0.1 eV of each other differed by over 0.5 eV in the vacuum's step, and by up to 1.9 eV, or 30% of an ionisation energy."], "members": [{"member": "n = 1", "note": "Its faces have over 11 μC/cm² of uncancelled charge.", "r²SCAN+rVV10": 73.0}, {"member": "n = 3", "note": "Its faces have over 11 μC/cm² of uncancelled charge.", "r²SCAN+rVV10": 74.0}]}]}